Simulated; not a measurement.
{"formula": "Co2VTe3", "space_group": "P2_1/m", "property": "relaxed structure and formation energy", "method": {"name": "r²SCAN+rVV10", "program": "dft", "known_error": "On layered crystals in our tests, it missed measured formation enthalpies by 0.08 eV per atom and volumes by 1.9% on average. Its competing phases and elements may have used any of our builds. Put on one zero, their energies agreed within 0.13 meV per atom in nine of ten, but about one magnetic run in fifty ended in another state."}, "notes": ["A learned potential took the relaxation's first steps, and DFT finished it. No distortion of lower symmetry was looked for, except any that an order of spins or orbitals brings, so the crystal may be unstable against one.", "The values with spin–orbit coupling rest on a further run, with no atom moved and the spins started along c. All the others leave it out.", "The hull is built from a list of measured and predicted phases of these elements, in the same method. Most of those were relaxed by a learned potential and then loosely by DFT, which in a few left the potential's cell as it was.", "In our tests the cohesive energies of 22 transition metals missed by 0.4 eV per atom on average, and a compound carries its elements' errors in proportion.", "The states at the Fermi level are averaged over about 0.1 eV.", "A label such as Co1 counts that element's sites, in the structure's order.", "The formation energy is relative to ferromagnetic fcc Co (lower in r²SCAN+rVV10 than its usual form), bcc V and trigonal Te.", "Our list of phases has no other structure of this formula, so none was compared.", "r²SCAN+rVV10 can give a metal moments that are too large, or that the real one lacks, and can choose the wrong order.", "r²SCAN puts the magnetic metals Cr, Fe and Co too low in energy beside many of their compounds, so this crystal's energy above the hull may be too high."], "caution": "Some of these results are doubtful; see the notes after them.", "structure": {"cell": {"a": 7.507, "b": 3.736, "c": 10.211, "beta": 109.07}, "sites": [["Co", "2e", 0.0294, 0.25, 0.4309], ["Co", "2e", 0.5836, 0.25, 0.0764], ["V", "2e", 0.1971, 0.25, 0.6963], ["Te", "2e", 0.5694, 0.25, 0.8236], ["Te", "2e", 0.7271, 0.25, 0.4966], ["Te", "2e", 0.9418, 0.25, 0.1697]], "relaxed_in": "r²SCAN+rVV10", "before_relaxation": {"source": "a calculated one from the Alexandria database", "space_group": "P2_1/m", "cell": {"a": 7.652, "b": 3.681, "c": 10.315, "beta": 110.26}, "sites": [["Co", "2e", 0.0338, 0.25, 0.435], ["Co", "2e", 0.5926, 0.25, 0.0831], ["V", "2e", 0.1956, 0.25, 0.6945], ["Te", "2e", 0.561, 0.25, 0.8294], ["Te", "2e", 0.7268, 0.25, 0.4923], ["Te", "2e", 0.9439, 0.25, 0.1753]]}}, "values": {"formation_energy_eV_per_atom": -0.235, "energy_above_hull_meV_per_atom": 86, "cohesive_energy_eV_per_atom": 3.97, "band_gap_eV": 0.0, "states_at_fermi_level_per_eV_per_atom": 0.29, "unenhanced_sommerfeld_coefficient_mJ_per_K2_per_mol_of_atoms": 0.69, "density_g_per_cm3": 6.77, "volume_Å3_per_atom": 22.55, "magnetic_order": "antiferromagnetic", "kind_of_order_is_decided_in_this_method": false, "net_moment_μB_per_formula_unit": 0.0, "formation_energy_with_spin_orbit_eV_per_atom": -0.229, "band_gap_with_spin_orbit_eV": 0.0, "states_at_fermi_level_with_spin_orbit_per_eV_per_atom": 0.29, "dimensions_of_bonding": 2, "is_polar": false, "nearest_neighbours_Å": {"Co–Co": 2.47, "Co–Te": 2.53, "Co–V": 2.57}, "neighbours": {"Co1": "2 Co at 2.47 Å, 4 Te (1 at 2.53, 2 at 2.55 and 1 at 2.57 Å) and 3 V (2 at 2.57 and 1 at 2.59 Å) [CoTe₄ tetrahedron, angles 94 to 122°]", "Co2": "2 Co at 2.49 Å, 4 Te (1 at 2.54, 1 at 2.55 and 2 at 2.57 Å) and 2 V at 3.01 Å [CoTe₄ tetrahedron, angles 93 to 122°]", "V": "5 Co (2 at 2.57, 1 at 2.59 and 2 at 3.01 Å) and 5 Te (1 at 2.67, 2 at 2.72 and 2 at 2.90 Å) [1 more Te at 3.45 Å]", "Te1": "3 Co (1 at 2.55 and 2 at 2.57 Å) and 1 V at 2.67 Å", "Te2": "3 Co (2 at 2.55 and 1 at 2.57 Å) and 2 V at 2.90 Å", "Te3": "2 Co at 2.53 and 2.54 Å and 2 V at 2.72 Å"}, "shortest_distances_of_other_pairs_Å": {"V–V": 3.74}, "lowest_mixture_of_other_formulas": [{"formula": "VTe2", "space_group": "Pa-3", "share_of_atoms": 0.5, "formation_energy_eV_per_atom": -0.547, "structure_is_by_analogy": true}, {"formula": "CoTe2", "space_group": "Pnnm", "share_of_atoms": 0.25, "formation_energy_eV_per_atom": -0.192, "structure_is_from": "the Materials Project"}, {"formula": "Co", "share_of_atoms": 0.25}], "energy_above_that_mixture_meV_per_atom": 86}, "notes_on_the_results": {"notes": ["Through its 4 Te, Co1 shares edges with 2 Co and 3 V, and corners with 3 Co (Co–Te–Co 94 to 106°) and 2 V. Through its 4 Te, Co2 shares edges with 2 Co and 2 V, and corners with 3 Co (Co–Te–Co 93 to 106°) and 1 V. Through its 5 Te, V shares edges with 5 Co and 2 V, and corners with 3 Co.", "The strongest bonds, judged by their lengths, form layers, and the shortest contact between those is Te–Te at 3.89 Å.", "The magnetic order is undecided, since the lowest states are too close to rank with confidence.", "Its electrons could fill whole bands, but these overlap the next by at least 0.86 eV."]}, "run_times": {"relaxation_and_ground_state": ["The learned potential PET-OMat, first guess at the structure, which DFT may not use (12 atoms): 10 s on 4 vCPUs (Intel Xeon).", "r²SCAN+rVV10 single point (12 atoms, 48 k-points, spin-polarised): 7.9 min on 4 vCPUs (AMD EPYC).", "r²SCAN+rVV10 single point, 5 runs (12 atoms, 168 k-points, spin-polarised, light settings): 59 s to 6.4 min each on 16 vCPUs (AMD EPYC), summing to 15 min.", "r²SCAN+rVV10 relaxation, 6 runs (spin-polarised): from 51 s (12 atoms, 144 k-points, 8 steps) to 2.0 min (24 atoms, 240 k-points, 2 steps) on 16 vCPUs (AMD EPYC), summing to 7.8 min.", "r²SCAN+rVV10 single point, 49 runs (light settings): from 8 s (12 atoms, 168 k-points) to 65 s (24 atoms, 100 k-points, spin-polarised) on 16 vCPUs (AMD EPYC), summing to 24 min.", "r²SCAN+rVV10 single point with band energies (24 atoms, 240 k-points, bands at 138 k-points, spin-polarised): 2.3 min on 16 vCPUs (AMD EPYC).", "r²SCAN+rVV10 single point with density of states (24 atoms, 42 k-points, 336-point k-mesh for the density of states, spin-polarised): 61 s on 16 vCPUs (AMD EPYC).", "r²SCAN+rVV10+SOC single point with density of states (24 atoms, 42 k-points, 336-point k-mesh for the density of states): 3.5 min on 16 vCPUs (AMD EPYC).", "Together these used 15 vCPU-hours."]}}